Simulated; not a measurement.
{"formula": "CaCrO2Br", "space_group": "C2/m", "property": "band gap", "method": {"name": "HSE06, without phonons or spin–orbit coupling", "program": "dft", "known_error": "In our tests on 44 magnetic insulators of 3d metals, HSE06 missed the measured gap, mostly an edge of absorption, by 0.7 eV on average, and was usually too wide."}, "notes": ["HSE06's band edges were sought on its k-mesh, at points where the ground state's bands lie at or near their edges, and where its own levels pointed to a narrower gap. So a place that symmetry doesn't fix is usually taken from those bands, and is only rough.", "Excitations within a partly filled d shell can absorb light far below this gap.", "Coordinates of k are in the reciprocal axes of the conventional cell.", "The remaining notes are on the crystal's structure and ground state.", "r²SCAN+U can choose the wrong magnetic order, or give one to a crystal that really has none."], "values": {"band_gap_eV": 4.0, "gap_type": "direct", "valence_top_at": "near k = (0, 0.49, 0)", "conduction_bottom_at": "near k = (0, 0.49, 0)", "least_direct_gap_eV": 4.0, "sizes_of_the_largest_moments_within_atomic_spheres_μB": {"Cr": 2.36}}, "structure": {"cell": {"a": 9.941, "b": 3.939, "c": 8.974, "beta": 106.42}, "sites": [["Ca", "4i", 0.087, 0, 0.2679], ["Cr", "4i", 0.3508, 0, 0.9777], ["O", "4i", 0.1799, 0, 0.0486], ["O", "4i", 0.4864, 0, 0.8517], ["Br", "4i", 0.1723, 0, 0.6337]], "relaxed_in": "r²SCAN+U (U = 1 eV on Cr)", "starting_structure": "a guess, made by putting other elements into a structure that a learned potential had relaxed, and scaling its cell"}, "ground_state": {"method": "r²SCAN+U", "program": "dft", "energy_above_hull_meV_per_atom": 93, "band_gap_eV": 2.56, "magnetic_order": "antiferromagnetic"}, "run_times": {"this_property": ["HSE06 single point with band energies (10 atoms, 60 k-points, bands at 6 k-points, spin-polarised): 58 s on 16 vCPUs (Intel Xeon)."]}}